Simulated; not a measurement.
{"formula": "YVO4", "space_group": "I4_1/amd", "property": "the electronic and static permittivities, Born charges and optical vibrations at Γ", "method": {"name": "the dielectric response, starting from the crystal as relaxed in RPBE", "program": "our DFT code", "run_in": "RPBE", "as_run": ["Our DFT code calculated the response to a field and the vibrations at Γ by perturbation theory in RPBE, for the relaxed crystal."], "by_quantity": ["birefringence: RPBE, of the electrons alone, at long wavelengths; in size", "refractive index: RPBE, of the electrons alone, at long wavelengths"], "in_general": "Perturbation theory gives the electronic permittivity and, except in most magnets, the Born charges. Where it can't take the ground state's functional, another stands in. Harmonic vibrations give the ions' part. Against measurements, r²SCAN's electronic permittivity was typically 5% off (HSE06's 2%), at worst 31% high or 66% low, and the top frequency 3%. Across 120 crystals, r²SCAN's static permittivity was typically 4% off below 20, and 21% above. Our DFT code gives the electrons' response and force constants. A repeat uses VASP. Our own scripts take slopes where runs give only forces or Berry phases, impose symmetry and sum rules, find the modes, and apply Gonze and Lee's formulas."}, "notes": ["Our DFT code calculated the response to a field and the vibrations at Γ by perturbation theory in RPBE, for the relaxed crystal."], "structure": {"origin_choice": 2, "cell": {"a": 7.27, "c": 6.358}, "sites": [["Y", "4a", 0, 0.75, 0.125], ["V", "4b", 0, 0.25, 0.375], ["O", "16h", 0, 0.067, 0.2016]], "relaxed_in": "RPBE", "starting_structure": "a measured one from the Crystallography Open Database"}, "values": {"electronic_permittivity": 4.14, "static_permittivity": 13.8, "refractive_index": 2.034, "birefringence": 0.216, "lowest_optical_vibration_at_Γ_in_cm⁻¹": 110, "highest_vibration_at_Γ_without_the_longitudinal_shift_in_cm⁻¹": 857, "highest_vibration_at_Γ_with_the_longitudinal_shift_in_cm⁻¹": 908}, "notes_on_the_results": {"notes": ["Electronic permittivity ε∞, with the ions held: 3.84 in the plane of a and b and 4.73 along c, with a mean of 4.14. Well below the gap and above the vibrations, the mean gives a refractive index of 2.034, and the birefringence is 0.216, with the higher index for a field along c.", "Born charges in e, as means over directions: Y +4.44 (principal values +4.17, +4.17 and +4.99), V +3.69 (principal values +3.24, +3.24 and +4.59), O −2.03 (principal values −3.87, −1.46 and −0.78).", "Static permittivity, with the ions free and the cell held: 11.5 in the plane of a and b and 18.5 along c, with a mean of 13.8. Of the 9.69 that the ions add to the mean, 4.05 comes from the vibration at 200 cm⁻¹ (kinetic energy 52% Y and 42% O), 3.51 from that at 173 cm⁻¹ (48% Y, 27% O and 25% V) and 0.97 from that at 742 cm⁻¹ (66% O and 34% V). The polar vibrations' mean frequency, weighted by what each adds and taken over inverse squares, is 204 cm⁻¹.", "Optical vibrations at Γ, without the longitudinal shift, run from 110 to 857 cm⁻¹, and number 33. The lowest one's kinetic energy is 100% O, and the highest one's 100% O. With the field that a long polar wave brings, the highest frequency in any direction is 908 cm⁻¹, and that vibration's kinetic energy is 66% O and 34% V."]}, "run_times": {"this_calculation": ["Our DFT code, RPBE DFPT Γ-point phonons, permittivity and Born charges with their ground state (12 atoms, 5×5×5 k-mesh, 6×6×6 k-mesh for the field's response in a reduced basis): 78 s on 16 vCPUs (AMD EPYC)."]}}